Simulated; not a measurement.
{"formula": "Ba2CaPt4Ga3", "space_group": "P-4m2", "property": "orbital make-up of the electronic states", "method": {"name": "r²SCAN, with Löwdin's projections of the states", "program": "our DFT code", "known_error": "In our tests on 61 crystals, our DFT code and VASP agreed within 0.05 eV on a centre and 1 point on a share nine times in ten, but another choice of orbitals often changes a share by 10 to 60% of itself, and typically moves a centre by 0.1 eV, or by 0.3 for an early metal's d and 0.7 for a metal's p."}, "notes": ["Our DFT code projects the states on free atoms' orbitals, made orthogonal by Löwdin's method, and our own script averages over energy, so counts and shares are approximate.", "A shell's centre is the mean energy of the middle 80% of its filled states, over all its element's atoms, and its marks are the means around their 10% and 90% points. Its count includes its share of the bonds, so a formally empty shell has one too.", "Energies are from the Fermi level, and states are counted down to −12 eV, or −17 for Ba 5p, Ga 4s and Ga 4p. A shell may have gaps between its marks, so its centre is a mean and needn't be a level. Weight in a distant band can pull a mark far out, and the centre too.", "Densities of states are of both spins, and are converged to about 5%, except beside narrow peaks and in dips. Those at the Fermi level are averaged over about 0.1 eV, so beside a steep edge they take in its tail.", "The rest of the states lies in shells that aren't named, such as most elements' outer s, or in no orbital, as between the atoms. Most metals' empty p shells aren't projected on, so their neighbours' counts and shares take in part of that weight.", "The empty d shells of Ba and Ca are projected on for the shares, and not for the counts.", "The d shells of Ba and Ca are wide enough to take in part of the neighbours' states, so their weight at the Fermi level can be too high.", "These states are calculated without spin–orbit coupling, which would split Ba 5p and Pt 5d."], "values": {"filled_shells": {"Ba 5p": {"electrons_per_atom": 5.9, "centre_eV": -13.59, "lower_mark_eV": -13.8, "upper_mark_eV": -12.6}, "Pt 5d": {"electrons_per_atom": 9.2, "centre_eV": -3.24, "lower_mark_eV": -4.5, "upper_mark_eV": -2.2}, "Ga 4s": {"electrons_per_atom": 1.4, "centre_eV": -6.51, "lower_mark_eV": -8.3, "upper_mark_eV": -1.5}, "Ga 4p": {"electrons_per_atom": 2.4, "centre_eV": -3.03, "lower_mark_eV": -6.3, "upper_mark_eV": -0.4}}, "states_at_the_fermi_level_per_eV_per_atom": 0.51, "mean_states_per_eV_per_atom_in_ranges_from_the_fermi_level": {"−1.5 to 0 eV": 0.36, "−0.3 to 0 eV": 0.51, "0 to 0.3 eV": 0.54, "0 to 1.5 eV": 0.56}, "shares_at_the_fermi_level_percent": {"Ga 4p": 32, "Pt 5d": 23, "Ba 5d": 20, "Ca 3d": 5, "Ga 4s": 5, "the rest": 15}, "states_at_the_fermi_level_per_eV_per_atom_of_its_element": {"Ba 5d": 0.51, "Ca 3d": 0.28, "Pt 5d": 0.29, "Ga 4s": 0.077, "Ga 4p": 0.55}}, "structure": {"cell": {"a": 4.497, "c": 11.05}, "sites": [["Ba", "2g", 0, 0.5, 0.2654], ["Ca", "1a", 0, 0, 0], ["Pt", "1c", 0.5, 0.5, 0.5], ["Pt", "1d", 0, 0, 0.5], ["Pt", "2g", 0, 0.5, 0.8473], ["Ga", "1b", 0.5, 0.5, 0], ["Ga", "2g", 0, 0.5, 0.6092]], "relaxed_in": "r²SCAN", "starting_structure": "a calculated one from the Alexandria database"}, "ground_state": {"method": "r²SCAN", "program": "our DFT code", "energy_above_hull_meV_per_atom": 87, "magnetic_order": "none"}, "notes_on_the_results": {"notes": ["Within 1.5 eV of the Fermi level the density of states, per eV and atom and averaged over about 0.1 eV, is highest (0.68) at +1.45 eV. Within 1.5 eV of the Fermi level it is lowest (0.17) at −0.85 eV."]}, "run_times": {"this_property": ["Our DFT code, r²SCAN single point with density of states, 2 runs (10 atoms, 256 k-points, 1,350-point k-mesh for the density of states): 29 to 35 s each on 16 vCPUs (AMD EPYC).", "Of these, the runs added for the analysis of the shells (methods run: r²SCAN) used 7.7 vCPU-minutes.", "Of these, the runs added for the analysis of the Fermi level (methods run: r²SCAN) used 9.3 vCPU-minutes.", "A calculation may also rest on runs that weren't added for it."]}}